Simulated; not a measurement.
{"formula": "TiNi9Ga2", "space_group": "P4/mmm", "property": "magnetic moments under pressure", "method": {"name": "r²SCAN, from cells of slightly less and more volume with the shape and atoms relaxed, at 0 K", "program": "dft", "known_error": "In our tests of r²SCAN on three strongly magnetic metals, the net moment's fall with pressure was within 12% of the measured one in two of them, but three times too small in YFe₂, and in 29 crystals whose d ln m/d ln V was 1 or more, another meta-GGA found no magnetic order in half, and typically differed by a factor of two in the rest."}, "caution": "The crystal's structure or ground state is in some doubt; see the notes after the results.", "structure": {"cell": {"a": 3.557, "c": 10.587}, "sites": [["Ti", "1a", 0, 0, 0], ["Ni", "1c", 0.5, 0.5, 0], ["Ni", "2e", 0, 0.5, 0.5], ["Ni", "2h", 0.5, 0.5, 0.3349], ["Ni", "4i", 0, 0.5, 0.1685], ["Ga", "2g", 0, 0, 0.3353]], "relaxed_in": "r²SCAN", "starting_structure": "a calculated one from the Alexandria database"}, "values": {"log_moment_slope_with_log_volume": 1.39, "hydrostatic_bulk_modulus_GPa": 207}, "ground_state": {"method": "r²SCAN", "program": "dft", "energy_above_hull_meV_per_atom": 0, "magnetic_order": "ferromagnetic", "kind_of_order_is_decided_in_this_method": false}, "notes_on_the_results": {"notes": ["With 2% less and more volume (steps of 0.02 in ln V), and the shape and atoms relaxed, in the same magnetic order, the pressure changes by +4.34 and −3.94 GPa, which is a bulk modulus of 207 GPa. Each 1% of volume changes a by 0.33% and c by 0.34%.", "The integral of the spin density's size, which is 0.23 μB per atom, changes by −2.75% when squeezed and by +2.82% when stretched, so d ln m/d ln V is 1.39. The net moment changes by −0.029 and +0.028 μB per formula unit.", "The remaining notes are on the crystal's structure and ground state.", "The magnetic order is undecided, since the lowest states are too close to rank with confidence. DFT often gives a metal weak moments that the real one lacks, so this one's may not be real."]}, "run_times": {"this_property": ["r²SCAN relaxation in a fixed cell, 7 runs (12 atoms, 726 k-points, spin-polarised): from 15 s (1 step) to 30 s (3 steps) on 16 vCPUs (AMD EPYC), summing to 2.5 min."]}}